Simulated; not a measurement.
{"formula": "Li4PtGaO6", "space_group": "C2", "property": "magnetic moments under pressure", "method": {"name": "r²SCAN, from cells of slightly less and more volume with the shape and atoms relaxed, at 0 K", "program": "dft", "known_error": "In our tests of r²SCAN on three strongly magnetic metals, the net moment's fall with pressure was within 12% of the measured one in two of them, but three times too small in YFe₂, and in 29 crystals whose d ln m/d ln V was 1 or more, another meta-GGA found no magnetic order in half, and typically differed by a factor of two in the rest."}, "notes": ["The values leave out spin–orbit coupling.", "The remaining notes are on the crystal's structure and ground state.", "Without a U, r²SCAN can turn an insulating oxide or halide with moments into a metal.", "The magnetic orders were compared without spin–orbit coupling, which is strong on Pt, and can change which is lowest.", "r²SCAN can give a metal moments that are too large, or that the real one lacks, and can choose the wrong order."], "structure": {"cell": {"a": 5.099, "b": 8.821, "c": 5.055, "beta": 109.93}, "sites": [["Li", "2a", 0, 0, 0], ["Li", "2a", 0, 0.3185, 0], ["Li", "2a", 0, 0.6554, 0], ["Li", "2b", 0, 0.1589, 0.5], ["Pt", "2b", 0, 0.4916, 0.5], ["Ga", "2b", 0, 0.8254, 0.5], ["O", "4c", 0.2278, 0.6588, 0.7336], ["O", "4c", 0.2471, 0.8342, 0.2687], ["O", "4c", 0.2468, 0.4838, 0.269]], "relaxed_in": "r²SCAN", "starting_structure": "a calculated one from the Open Quantum Materials Database"}, "values": {"log_moment_slope_with_log_volume": 0.02, "hydrostatic_bulk_modulus_GPa": 112}, "ground_state": {"method": "r²SCAN", "program": "dft", "energy_above_hull_meV_per_atom": 4, "magnetic_order": "ferromagnetic"}, "notes_on_the_results": {"notes": ["With 2% less and more volume (steps of 0.02 in ln V), and the shape and atoms relaxed, in the same magnetic order, the pressure changes by +2.34 and −2.13 GPa, which is a bulk modulus of 112 GPa. Each 1% of volume changes a by 0.28%, b by 0.27% and c by 0.45%, and the angles too.", "The integral of the spin density's size, which is 0.09 μB per atom, changes by −0.05% when squeezed and by +0.03% when stretched, so d ln m/d ln V is 0.02. The net moment doesn't change.", "The remaining notes are on the crystal's structure and ground state.", "The ground state's Fermi level lies about 0.3 eV below a gap of about 2.7 eV, with 1 hole between them for every 12 atoms.", "Spin–orbit coupling takes the ground state's density of states at the Fermi level from 0.36 to 0.44 per eV per atom."]}, "run_times": {"this_property": ["r²SCAN relaxation in a fixed cell, 7 runs (12 atoms, 864 k-points, spin-polarised): from 65 s (4 steps) to 4.6 min (5 steps) on 16 vCPUs (Intel Xeon), summing to 13 min."]}}